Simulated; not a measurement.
{"formula": "BaSr2CaS4", "space_group": "P2/m", "property": "refractive index and optical absorption", "method": {"name": "r²SCAN+rVV10 by independent particles, moved to HSE06's gap, without excitons, local fields, phonons or spin–orbit coupling", "program": "dft", "known_error": "In our tests on 54 crystals with direct gaps over 1.2 eV, it missed the refractive index measured below the gap by 3% on average, while Abbe numbers were about a quarter too high, and absorption near the edge was often only half the measured."}, "notes": ["The onsets share the error of HSE06's gap. In our tests on 150 semiconductors to which it gave 1 to 4 eV, HSE06 missed the measured gap by 0.3 eV on average, and was up to about 1 eV too narrow in ionic ones.", "The remaining notes are on the crystal's structure and ground state.", "The gap in r²SCAN+rVV10 is typically 20 to 30% too narrow, by our tests."], "structure": {"cell": {"a": 7.394, "b": 4.269, "c": 7.409, "beta": 109.41}, "sites": [["Ba", "1a", 0, 0, 0], ["Sr", "1e", 0.5, 0.5, 0], ["Sr", "1g", 0.5, 0, 0.5], ["Ca", "1f", 0, 0.5, 0.5], ["S", "2m", 0.2464, 0, 0.737], ["S", "2n", 0.2554, 0.5, 0.2647]], "relaxed_in": "r²SCAN+rVV10", "starting_structure": "a calculated one from the Alexandria database"}, "values": {"refractive_index_at_long_wavelengths": 2.1, "electronic_permittivity": 4.42, "refractive_index_at_589_nm": 2.19, "birefringence_at_long_wavelengths": 0.003, "birefringence_at_589_nm": 0.005, "abbe_number": 17, "onset_of_direct_absorption_at_1_per_μm_eV": 3.57, "onset_above_band_gap_eV": 0.3, "onset_of_direct_absorption_at_10_per_μm_eV": 3.94, "direct_absorption_at_589_nm_per_μm": 0, "efficiency_of_an_ideal_solar_cell_0.5_μm_thick_by_direct_absorption_percent": 1.2}, "ground_state": {"method": "r²SCAN+rVV10", "program": "dft", "energy_above_hull_meV_per_atom": 47, "magnetic_order": "none"}, "notes_on_the_results": {"notes": ["Every transition is moved up by 0.61 eV, which makes the least direct gap 3.26 eV, as in HSE06. That is also its band gap.", "The transition across r²SCAN+rVV10's least direct gap, at Γ, is weak: its Kane energy 2|p|²/m is 0.26 eV, as a mean over polarisations. That is summed over the 3 transitions within about 0.03 eV of the lowest. The first transition at that point whose mean Kane energy is 1 eV or more lies 0.53 eV higher.", "Direct absorption that is under 1 per μm, but can still matter in a thick piece, begins at the least direct gap of 3.26 eV.", "Some polarisation reaches 1 per μm at 3.54 eV, and at 3.63 eV all of them do, a spread of 0.09 eV. The first polarisation lies along b and the last at 14° from a, 90° apart.", "Up to 10 eV, the mean ε₂, smoothed, has a peak of 6.8 at 8.3 eV."]}, "run_times": {"this_property": ["HSE06 single point with band energies (8 atoms, 48 k-points, bands at 3 k-points): 16 s on 16 vCPUs (AMD EPYC).", "r²SCAN+rVV10 single point with independent-particle optics, 2 runs (8 atoms, 80 k-points): 19 s (1 k-point for the optics, 38 empty bands) and 4.8 min (60 empty bands) on 4 vCPUs (AMD EPYC).", "Together these used 25 vCPU-minutes."]}}